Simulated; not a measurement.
{"formula": "HgGa4Sb4Te", "space_group": "R3m", "property": "piezoelectric response", "method": {"name": "r²SCAN+rVV10, from the Berry phases and stresses of strained cells, the Born charges and the vibrations at Γ, at 0 K, with the response to a field in r²SCAN", "program": "dft", "known_error": "In our tests of r²SCAN on three crystals like wurtzite, d₃₃ was 2 to 20% from the measured one, and a soft crystal's coefficients, or those whose electrons' and atoms' parts largely cancel, can be much further off."}, "notes": ["The coefficients are the independent ones of one domain, in Voigt's notation, with x along a and y in the plane of a and b. e is for a held strain, and d for a free crystal.", "The values leave out spin–orbit coupling.", "The remaining notes are on the crystal's structure and ground state.", "Without spin–orbit coupling, a narrow gap in r²SCAN+rVV10 of a compound of Sb, Te, Hg or Tl can be too wide as well as too narrow.", "With spin–orbit coupling a gap in r²SCAN+rVV10 is usually too narrow, so it needn't be nearer the real one than the gap without."], "caution": "Some of these results are doubtful; see the notes after them.", "values": {"largest_longitudinal_e_C_per_m2": null, "largest_longitudinal_d_pC_per_N": null, "largest_shear_d_pC_per_N": null, "size_of_hydrostatic_d_pC_per_N": null, "largest_longitudinal_g_mV_m_per_N": null, "largest_thickness_coupling_k2_percent": null, "largest_shear_thickness_coupling_k2_percent": null, "largest_clamped_film_e31f_C_per_m2": null, "largest_harvesting_figure_GPa": null, "e_C_per_m2": null, "d_pC_per_N": null}, "structure": {"cell": {"a": 4.352, "c": 54.059}, "sites": [["Hg", "3a", 0, 0, 0], ["Ga", "3a", 0, 0, 0.196], ["Ga", "3a", 0, 0, 0.3993], ["Ga", "3a", 0, 0, 0.594], ["Ga", "3a", 0, 0, 0.7976], ["Sb", "3a", 0, 0, 0.0502], ["Sb", "3a", 0, 0, 0.245], ["Sb", "3a", 0, 0, 0.4483], ["Sb", "3a", 0, 0, 0.8466], ["Te", "3a", 0, 0, 0.6425]], "relaxed_in": "r²SCAN+rVV10", "starting_structure": "a calculated one, made by putting other elements into a structure from the Materials Project or the Crystallography Open Database and relaxing it with the learned potential PET-OMat"}, "ground_state": {"method": "r²SCAN+rVV10", "program": "dft", "energy_above_hull_meV_per_atom": 15, "magnetic_order": "none"}, "notes_on_the_results": {"notes": ["The numbers that follow are only as calculated, and are too unsure to count as results. In r²SCAN+rVV10 the least direct gap is only 0.21 eV, which is too small for us to rely on the response to a field.", "Piezoelectric stress coefficients, with x along a and y in the plane of a and b: e₁₅ = 0.19, e₂₂ = 0.16, e₃₁ = 0.11 and e₃₃ = −0.09 C/m². Strain coefficients, for a free crystal, as calculated but too unsure to count: d₁₅ = 6.5, d₂₂ = 1.8, d₃₁ = 1.2 and d₃₃ = −1.4 pC/N.", "Elastic constants, with the atoms free and no field: C₁₁ = 95.2, C₁₂ = 31.7, C₁₃ = 28.6, C₃₃ = 110, C₄₄ = 25.1 and C₁₄ = −8.2 GPa.", "The longitudinal e is largest in size along (x, y, z) = (0.00, 0.91, 0.42), at +0.29 C/m². Of that, +0.86 comes from the electrons with the atoms held, and −0.57 from the atoms' shifts, to which the vibration at 222 cm⁻¹ (63% Ga and 37% Sb, by kinetic energy) gives −0.34.", "A plate's most nearly longitudinal thickness vibration has a coupling k² of up to 0.5%, with the plate's normal along (x, y, z) = (0.00, 0.90, 0.43). Along it, the static permittivity with the cell held is 18.6, and the stiffness against stretching is 101 GPa. A shear thickness vibration's k² is up to 1.0%, with the normal along a. Its motion is along (x, y, z) = (0.00, 0.83, −0.56), with an e of 0.24 C/m² in size and a stiffness at zero field of 37.3 GPa. The static permittivity along that normal is 18.7.", "In a film that its substrate holds in the plane, the transverse coefficient e₃₁,f, which is the charge on its faces for a stretch in the plane, is up to 0.25 C/m² in size, with the film's normal along (x, y, z) = (0.00, −0.82, 0.57). With that normal, e₃₁,f is −0.25 C/m² for a stretch along (x, y, z) = (0.00, 0.57, 0.82), against +0.16 for one across that. Of the −0.25, −0.76 comes from the electrons with the atoms held, and +0.51 from the atoms' shifts. The harvesting figure e₃₁,f²/ε is up to 0.4 GPa, with the normal along (x, y, z) = (0.00, −0.82, 0.57), where the film's relative permittivity is 18.5.", "In size, the largest longitudinal d is 3.9 pC/N, along (x, y, z) = (0.00, 0.89, 0.45). The largest voltage coefficient g of a plate with electrodes on its faces, which is d over the free crystal's permittivity, both along its normal, is 23.3 mV m/N, along (x, y, z) = (0.00, 0.89, 0.46). The largest shear coefficient of any cut is 7.4 pC/N in size, with the field along a, and the shear in a plane that contains the field. The hydrostatic coefficient, which is the polarisation that an equal pressure on all sides gives, is 0.9 pC/N in size. For a field along the polar axis, in whichever sense gives the larger result, the least of the three principal strain coefficients is −1.2 pC/N.", "The electrons' and the atoms' parts largely cancel, so e and the figures that follow from it are rough."]}, "run_times": {"this_property": ["r²SCAN+rVV10 finite-difference Γ-point phonons with their ground state (10 atoms, 169 k-points): 2.0 min on 16 vCPUs (AMD EPYC).", "r²SCAN DFPT permittivity and Born charges with their ground state (10 atoms, 169 k-points, 1,352-point k-mesh for the density and further k-points of its own for the field's response): 4.0 min on 16 vCPUs (AMD EPYC).", "r²SCAN+rVV10 single point with Berry-phase polarisation, 5 runs (10 atoms, 11×11×11 k-mesh): 3.0 to 5.8 min each on 16 vCPUs, summing to 25 min.", "Together these used 8.2 vCPU-hours."]}}